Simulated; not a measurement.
{"formula": "PbZrO3", "space_group": "Cm", "property": "dielectric response", "method": {"name": "r²SCAN perturbation theory, at 0 K", "program": "dft", "known_error": "In our tests of r²SCAN on salts of Pb or Bi, without spin–orbit coupling, no electronic permittivity under 10 was compared with a measurement."}, "notes": ["r²SCAN can greatly overstate the polar distortion of a salt of Pb or Bi, and the frequencies and the static permittivity may then be well off.", "The indices and the reflectance, at normal incidence, hold well below the gap and above the vibrations, and the polarisability is by Clausius and Mossotti's relation. A single permittivity is a mean over directions, and the single index and the reflectance follow from the mean electronic permittivity. The principal indices are listed lowest first, and the birefringence is their spread.", "Tensors have x along a and y in the plane of a and b, and a Born tensor is that of the atom at its site's listed position, with a row for each direction of the field. An element's sites are numbered in the structure's order.", "The listed frequencies are harmonic, at Γ and transverse, with each degenerate set given once. Stability away from Γ wasn't calculated.", "The remaining notes are on the crystal's structure and ground state.", "The gap in r²SCAN is typically 20 to 30% too narrow, by our tests.", "With spin–orbit coupling a gap in r²SCAN is usually too narrow, so it needn't be nearer the real one than the gap without."], "caution": "Some of these results are doubtful; see the notes after them.", "structure": {"cell": {"a": 8.392, "b": 8.266, "c": 4.203, "beta": 90.61}, "sites": [["Pb", "2a", 0, 0, 0], ["Pb", "2a", 0.4842, 0, 0.9489], ["Zr", "4b", 0.2134, 0.2504, 0.521], ["O", "2a", 0.1611, 0, 0.5524], ["O", "2a", 0.713, 0, 0.5792], ["O", "4b", 0.1873, 0.233, 0.0392], ["O", "4b", 0.4516, 0.2192, 0.5635]], "relaxed_in": "r²SCAN", "starting_structure": "a calculated one from the Alexandria database"}, "values": {"static_permittivity": null, "electronic_permittivity": 5.51, "ionic_permittivity": null, "refractive_index": 2.35, "principal_refractive_indices": [2.312, 2.358, 2.373], "birefringence": 0.06, "reflectance_below_the_gap": 0.162, "electronic_polarisability_Å3_per_formula_unit": 10.5, "static_permittivity_tensor": null, "electronic_permittivity_tensor": [[5.42, 0, 0.1], [0, 5.63, 0], [0.1, 0, 5.49]], "born_charges_e": [{"site": "Pb1", "mean": 3.34, "tensor": [[3.1, 0, 0.12], [0, 3.43, 0], [0.12, 0, 3.51]]}, {"site": "Pb2", "mean": 3.4, "tensor": [[2.98, 0, -0.04], [0, 3.91, 0], [-0.08, 0, 3.31]]}, {"site": "Zr", "mean": 5.73, "tensor": [[5.76, -0.2, 0.2], [-0.26, 5.7, 0.23], [0.21, 0.06, 5.72]]}, {"site": "O1", "mean": -2.96, "tensor": [[-2.0, 0, 0.21], [0, -4.08, 0], [0.3, 0, -2.8]]}, {"site": "O2", "mean": -3.1, "tensor": [[-2.42, 0, 0.29], [0, -4.78, 0], [0.15, 0, -2.09]]}, {"site": "O3", "mean": -3.05, "tensor": [[-2.14, -0.13, -0.22], [-0.21, -2.51, -0.13], [-0.21, -0.07, -4.49]]}, {"site": "O4", "mean": -3.03, "tensor": [[-4.45, 0.21, -0.27], [0.17, -2.44, 0.38], [-0.26, 0.31, -2.2]]}], "infrared_active_frequencies_cm-1": [6, 45, 57, 66, 98, 112, 144, 164, 176, 192, 215, 224, 227, 234, 256, 268, 280, 308, 315, 330, 418, 487, 494, 510, 534, 554, 758], "permittivity_that_each_adds": null, "other_optical_frequencies_cm-1": [], "highest_polar_longitudinal_frequency_cm-1": 760}, "measured": ["Measured on PbZrO3 (Pbam): electronic permittivity 4.8.", "Measured on PbZrO3 (Pbam): refractive index 2.18 (at 589 nm, middle principal value).", "Measured on PbZrO3 (Pbam): refractive index 2.16 (at 589 nm, least principal value)."], "ground_state": {"method": "r²SCAN", "program": "dft", "energy_above_hull_meV_per_atom": 38, "magnetic_order": "none"}, "notes_on_the_results": {"notes": ["The static permittivity is too unsure to count as a result. A polar vibration, at 6 cm⁻¹, is too near zero to tell whether the crystal would distort, since for such a vibration a real frequency under 24 cm⁻¹ can't be told from an imaginary one. As calculated, the static permittivity would be 6413 along b, and from 30.5 to 59.4 in the plane of a and c, with a mean of 2168. The polar vibrations' mean frequency, weighted by what each adds and taken over inverse squares, is only roughly 6 cm⁻¹.", "The lowest optical vibration's kinetic energy is 59% Pb, 30% O and 11% Zr, and the highest one's 99% O.", "The stiffness against its softest strain is too small, or too uncertain, to tell whether the structure is mechanically stable."]}, "run_times": {"this_property": ["r²SCAN DFPT Γ-point phonons, permittivity and Born charges with their ground state (10 atoms, 64 k-points, further k-points of its own for the field's response): 23 s on 16 vCPUs (AMD EPYC).", "r²SCAN DFPT Γ-point phonons with their ground state (10 atoms, 216 k-points): 40 s on 16 vCPUs (AMD EPYC).", "Together these used 17 vCPU-minutes."]}}